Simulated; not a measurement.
{"formula": "YPt3Zn2", "space_group": "P6/mmm", "property": "Bader charges", "method": {"name": "r²SCAN, with Bader's analysis of the density", "program": "our DFT code", "known_error": "In our tests on over 100 crystals, our DFT code's and VASP's mean charges of an element differed by 0.01 e in the median, and by about 0.3 e at most, in perchlorates, where our DFT code's match a calculation with all the electrons."}, "notes": ["A Bader charge is not an oxidation state: in a salt it's usually smaller, and in an alloy it also counts how the atoms share the space.", "Our own script averages the atoms' charges, and gives any maximum of the density on a bond between two like atoms of a non-metal or metalloid to those atoms.", "Electrons between the atoms, as in an electride, count as an atom's unless the density has a maximum there.", "The values leave out spin–orbit coupling."], "caution": "The crystal's structure or ground state is in some doubt; see the notes after the results.", "structure": {"cell": {"a": 5.49, "c": 3.979}, "sites": [["Y", "1a", 0, 0, 0], ["Pt", "3g", 0.5, 0, 0.5], ["Zn", "2c", "1/3", "2/3", 0]], "relaxed_in": "r²SCAN", "starting_structure": "a calculated one from the Open Quantum Materials Database"}, "values": {"mean_charges_e": {"Y": 1.89, "Pt": -0.9, "Zn": 0.4}, "mean_basin_volumes_Å3": {"Y": 16.0, "Pt": 21.4, "Zn": 11.8}}, "ground_state": {"method": "r²SCAN", "program": "our DFT code", "energy_above_hull_meV_per_atom": 54, "magnetic_order": "none"}, "notes_on_the_results": {"notes": ["The remaining notes are on the crystal's structure and ground state.", "Another structure of this formula, one built by analogy with a form of YPt₃Al₂, in space group P6_3/mmc, lies 39 meV per atom below the crystal."]}, "run_times": {"this_property": ["Our DFT code, r²SCAN single point with Bader charges (6 atoms, 1,053 k-points): 14 s on 4 vCPUs (AMD EPYC)."]}}